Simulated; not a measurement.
{"formula": "GeSi2As3", "space_group": "C2/m", "property": "point defect", "of": {"defect": "Ge vacancy"}, "method": {"name": "r²SCAN+rVV10 supercell at one k-point, searched from several starting structures in PBEsol, corrected for its size, and set against HSE06's band edges", "program": "VASP 6.6.1, with our DFT code for the band edges and the permittivity, and pydefect 0.10.1 for the correction"}, "notes": ["Charges from +2 to −4 were calculated, in a supercell of 48 atoms whose images lie 9.8 Å apart. There, at one mean-value k-point, away from Γ, VASP relaxed 26 defect structures with PBEsol, and then, with r²SCAN+rVV10, the best at each charge that the defect held. A relaxation stops, often at its first step in the second functional, once it is predicted to gain under 4 meV more in the first or 8 meV in the second, and that gain is counted. One that runs out of steps may have up to 50 meV left. The size correction (after Kumagai and Oba) uses a static permittivity of 8.8 to 12.5 by axis.", "Two or more of the vacancy's holes can bond the anions around it in many ways, and the search began from few of those. In our tests on cations' vacancies a wider one lowered some states by over 1 eV, and changed the stable charges of 25 of 38, mostly by adding a positive one low in the gap. So at the charges that hold that many holes the energy may be too high, and a stable charge or a level may be missing or wrong."], "caution": "Some of these results are doubtful; see the notes after them.", "values": {"host_band_gap_eV": 1.25, "stable_charges": [0, -1, -2], "further_charges_may_be_stable": true, "transition_levels": [{"charges": "0/-1", "above_valence_band_eV": 0.81, "below_conduction_band_eV": 0.44}, {"charges": "-1/-2", "above_valence_band_eV": 1.12, "below_conduction_band_eV": 0.14}], "formation_energy_with_fermi_level_at_valence_band_top_eV": {"0": 1.9, "-1": 2.71, "-2": 3.83, "-3": 5.32, "-4": 6.86}, "formation_energy_with_fermi_level_in_mid_gap_eV": 1.9, "growth_for_these_energies": {"favours_the_defect": "most", "chemical_potentials_from_elements_at_0_K_eV": {"Ge": -0.03}, "in_equilibrium_with": ["solid SiAs (structure by analogy)", "solid SiAs₂ from the Materials Project"]}, "opposite_growth": {"chemical_potentials_from_elements_at_0_K_eV": {"Ge": 0.0}, "in_equilibrium_with": ["elemental Ge"], "adds_to_formation_energy_eV": 0.03}, "unpaired_electrons": {"0": 0, "-1": 1, "-2": 0}, "capture_of_a_carrier": {"charge_before": -1, "captures": "hole", "zero_phonon_line_eV": 0.81, "relaxation_energy_eV": 0.23, "mean_phonon_energy_meV": 22, "huang_rhys_factor": 10.5, "classical_barrier_to_nonradiative_capture_eV": 0.36, "emission_peak_if_radiative_eV": 0.58, "emission_width_at_300_K_eV": 0.26}}, "structure": {"cell": {"a": 16.132, "b": 3.707, "c": 9.63, "beta": 105.05}, "sites": [["Ge", "4i", 0.0682, 0, 0.0923], ["Si", "4i", 0.262, 0, 0.7066], ["Si", "4i", 0.3683, 0, 0.582], ["As", "4i", 0.0388, 0, 0.3325], ["As", "4i", 0.3344, 0, 0.3269], ["As", "4i", 0.3426, 0, 0.9507]], "relaxed_in": "r²SCAN+rVV10", "starting_structure": "a calculated one from the Open Quantum Materials Database"}, "ground_state": {"method": "r²SCAN+rVV10", "program": "our DFT code", "energy_above_hull_meV_per_atom": 0, "magnetic_order": "none"}, "notes_on_the_results": {"notes": ["Aligned by the mean electrostatic potential, HSE06's valence-band top lies 0.15 eV below r²SCAN+rVV10's, and its conduction-band bottom 0.21 eV above r²SCAN+rVV10's, whose gap is 0.90 eV with the supercell's settings. Unless it is said below, a deep level stays put while those edges move, so its depth changes by that edge's shift.", "At a charge of 0, one As atom nearby moves 2.3 Å, into the empty site, and then has 2 As at 2.46 to 2.55 Å and 1 Ge at 2.49 Å, and 6 atoms have between them formed 2 As–As bonds of 2.46 to 2.55 Å, 1 As–Ge bond of 2.49 Å and 1 Ge–Si bond of 2.67 Å. At a charge of −1, with one unpaired electron and 43% of the atoms' spin on one Si and one Ge, one As atom nearby moves 2.2 Å, into the empty site, and then has 2 As at 2.49 to 2.54 Å and 1 Ge at 2.50 Å. At a charge of −2, one As atom nearby moves 1.4 Å towards the site, and then has 1 Si at 2.57 Å, 2 As at 2.57 to 2.73 Å and 2 Ge at 2.80 to 2.88 Å.", "At a charge of −4 it or the atoms near it can rearrange, but the best such structure that was found misses being stable by 0.53 eV where it comes nearest: its nearest Ge (at first 2.44 Å away) moves about 0.85 Å inwards, and its 3 nearest As (at first 2.45 to 2.48 Å away) move by up to 0.1 Å outwards and 0.2 Å inwards.", "At a charge of −1 the defect can capture a hole from the valence-band top, which frees 0.81 eV. The atoms then move, by 3.9 amu^½ Å in mass-weighted distance, and give 0.23 eV to phonons, so the emission peaks at 0.58 eV. By the forces that set off that motion, the phonons' mean energy is 22 meV, and so the Huang–Rhys factor is 11. That makes the band 0.17 eV wide at half its height in the cold, and 0.26 eV at 300 K. The two states' parabolas cross 0.36 eV up, which is the classical barrier to capture without light. Any error in HSE06's gap passes into these energies. Stiff modes rule the phonons' mean energy, so the Huang–Rhys factor is a lower bound. In our tests in GaN, this method's emission peaks were 0.15 to 0.9 eV too low.", "That near the conduction-band bottom, and at so high a charge, (−1/−2) may not lie in the gap at all, given the error of the correction for the cell's size.", "These numbers aren't settled, and are only for information. With the Fermi level at the valence-band top, the formation energy came out at 4.07 eV at a charge of +2 and 3.67 eV at +1.", "At a charge of −3, where it isn't stable, the last carriers may be the band's own, which only so small a cell holds near the defect. The size correction reaches 3.1 eV, so the energy at a charge of −3 and −4 is less sure. The level (−1/−2) lies inside r²SCAN's own conduction band, and would leave the gap if it moved with that edge to HSE06's. At a charge of 0 and −1 it has in effect become As on Ge's site beside a vacancy of As. No barrier to that change was calculated, so a plain vacancy may persist, with other levels. Only the nearest neighbours are listed, so longer bonds may be left out.", "The remaining notes are on the crystal's structure and ground state.", "At its size, the gap in r²SCAN+rVV10 is typically 20 to 40% too narrow, by our tests, and can be under half the real one."], "on_the_method": {"known_error": "This sort of defect wasn't checked systematically, but donors' levels deeper than 0.1 eV were 0.4 eV from measured ones on average, and anion vacancies' 0.6 eV; formation energies were 0.5 eV off for Schottky and Frenkel pairs, nearly all in halides, and a like calculation of neutral oxygen vacancies was 0.8 eV off."}}, "run_times": {"this_property": ["Our DFT code, r²SCAN single point, 2 runs (12 atoms): 7 s (36 k-points) and 13 s (144 k-points) on 4 vCPUs (AMD EPYC).", "Our DFT code, r²SCAN single point with band energies (12 atoms, 36 k-points, bands at 90 k-points): 5 s on 16 vCPUs (AMD EPYC).", "Our DFT code, r²SCAN single point with band energies, 2 runs (12 atoms, 36 k-points): 13 s (bands at 32 k-points) and 16 s (bands at 45 k-points) on 4 vCPUs (AMD EPYC).", "Our DFT code, HSE06 single point with band energies (12 atoms, 60 k-points, bands at 4 k-points): 2.5 min on 16 vCPUs (AMD EPYC).", "Our DFT code, r²SCAN single point with band energies (12 atoms, 81 k-points, bands at 4 k-points): 12 s on 4 vCPUs (AMD EPYC).", "Our DFT code, r²SCAN DFPT Γ-point phonons, permittivity and Born charges with their ground state (12 atoms, 96 k-points, further k-points of its own for the field's response): 1.9 min on 16 vCPUs (AMD EPYC).", "pydefect, finite-size charge corrections, 29 runs: 2 to 4 s each on 4 vCPUs, summing to 73 s.", "Its runs, timed or not, include those on the perfect crystal, and any on an element, but not those behind its hull of competing phases."]}}